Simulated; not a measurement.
{"formula": "BaAg2GeTe3S", "space_group": "P1", "property": "Raman spectrum", "method": {"name": "harmonic modes at Γ, from force constants by displacements in r²SCAN+rVV10, and Born charges and Raman tensors by perturbation theory in r²SCAN, with Placzek's formula for a powder's areas at 532 nm and 300 K, off resonance", "program": "The DFT code, with our own scripts for the modes, their symmetries and their areas", "known_error": "In our tests on 40 insulators, half of 110 measured Raman lines were met within 1.4%, and nine in ten within 7%."}, "notes": ["Strongest means of largest area. Widths aren't calculated, and a narrow line may stand taller.", "Only a few kinds of bond are examined in naming a mode's motion, so it may also stretch others.", "Stability away from Γ wasn't calculated.", "The values leave out spin–orbit coupling.", "The remaining notes are on the crystal's structure and ground state.", "r²SCAN+rVV10 puts Cu's and Ag's filled d levels too high, so such a compound's gap is typically 0.6 to 1.1 eV too narrow, and can close."], "caution": "Some of these results are doubtful; see the notes after them.", "values": {"lines_allowed_by_symmetry": 21, "strongest_line_cm-1": null, "strongest_line_percent_of_area": null, "strongest_line_efficiency_1e-9_per_cm_per_sr": null, "total_efficiency_1e-9_per_cm_per_sr": null, "lines": [{"frequency_cm-1": 32, "symmetry": "A", "area_percent_of_strongest": null, "kinetic_energy_and_motion": "Ag 59%, Te 25%"}, {"frequency_cm-1": 36, "symmetry": "A", "area_percent_of_strongest": null, "kinetic_energy_and_motion": "Te 41%, Ba 32%, Ag 25%"}, {"frequency_cm-1": 41, "symmetry": "A", "area_percent_of_strongest": null, "kinetic_energy_and_motion": "Ag 44%, Te 27%, Ba 19%"}, {"frequency_cm-1": 55, "symmetry": "A", "area_percent_of_strongest": null, "kinetic_energy_and_motion": "Ag 71%"}, {"frequency_cm-1": 62, "symmetry": "A", "area_percent_of_strongest": null, "kinetic_energy_and_motion": "Ag 67%, Te 18%"}, {"frequency_cm-1": 68, "symmetry": "A", "area_percent_of_strongest": null, "kinetic_energy_and_motion": "Te 34%, Ag 32%, Ba 26%"}, {"frequency_cm-1": 75, "symmetry": "A", "area_percent_of_strongest": null, "kinetic_energy_and_motion": "Te 46%, Ag 36%"}, {"frequency_cm-1": 82, "symmetry": "A", "area_percent_of_strongest": null, "kinetic_energy_and_motion": "Te 35%, Ba 28%, Ag 25%"}, {"frequency_cm-1": 93, "symmetry": "A", "area_percent_of_strongest": null, "kinetic_energy_and_motion": "Te 75%, Ba 15%"}, {"frequency_cm-1": 95, "symmetry": "A", "area_percent_of_strongest": null, "kinetic_energy_and_motion": "Te 46%, Ag 29%"}, {"frequency_cm-1": 99, "symmetry": "A", "area_percent_of_strongest": null, "kinetic_energy_and_motion": "Te 47%, Ba 43%"}, {"frequency_cm-1": 111, "symmetry": "A", "area_percent_of_strongest": null, "kinetic_energy_and_motion": "Te 78%"}, {"frequency_cm-1": 114, "symmetry": "A", "area_percent_of_strongest": null, "kinetic_energy_and_motion": "Te 66%, Ba 18%"}, {"frequency_cm-1": 133, "symmetry": "A", "area_percent_of_strongest": null, "kinetic_energy_and_motion": "Te 43%, Ag 41%"}, {"frequency_cm-1": 152, "symmetry": "A", "area_percent_of_strongest": null, "kinetic_energy_and_motion": "Te 48%, Ag 42%"}, {"frequency_cm-1": 156, "symmetry": "A", "area_percent_of_strongest": null, "kinetic_energy_and_motion": "S 72%; turns GeS groups"}, {"frequency_cm-1": 175, "symmetry": "A", "area_percent_of_strongest": null, "kinetic_energy_and_motion": "Te 47%, Ge 33%; stretches Ge–Te"}, {"frequency_cm-1": 220, "symmetry": "A", "area_percent_of_strongest": null, "kinetic_energy_and_motion": "Ge 70%, Te 28%; stretches Ge–Te"}, {"frequency_cm-1": 228, "symmetry": "A", "area_percent_of_strongest": null, "kinetic_energy_and_motion": "Ge 56%, Te 29%; shifts GeS groups"}, {"frequency_cm-1": 234, "symmetry": "A", "area_percent_of_strongest": null, "kinetic_energy_and_motion": "S 74%, Ge 16%; turns GeS groups"}, {"frequency_cm-1": 366, "symmetry": "A", "area_percent_of_strongest": null, "kinetic_energy_and_motion": "S 73%, Ge 27%; stretches Ge–S"}], "optical_modes_by_where_symmetry_allows_them": {"Raman and infrared": "21A"}, "mean_electronic_permittivity": null}, "structure": {"cell": {"a": 6.524, "b": 7.013, "c": 6.829, "alpha": 114.2, "beta": 114.47, "gamma": 98.97}, "sites": [["Ag", "1a", 0, 0, 0], ["Ag", "1a", 0.2542, 0.241, 0.8432], ["Ba", "1a", 0.2477, 0.6668, 0.5414], ["Ge", "1a", 0.6744, 0.2162, 0.5119], ["Te", "1a", 0.6694, 0.2011, 0.1248], ["Te", "1a", 0.7518, 0.8579, 0.4951], ["Te", "1a", 1.0478, 0.5688, 0.9251], ["S", "1a", 0.3159, 0.2054, 0.4721]], "relaxed_in": "r²SCAN+rVV10", "starting_structure": "a calculated one from the Open Quantum Materials Database"}, "ground_state": {"method": "r²SCAN+rVV10", "program": "dft", "energy_above_hull_meV_per_atom": 49, "magnetic_order": "none"}, "notes_on_the_results": {"notes": ["In r²SCAN+rVV10 the crystal has almost no gap, so any laser would be in resonance.", "In r²SCAN+rVV10 the least direct gap is only 0.23 eV, under our limit of 0.3 eV, below which the response to a field may not be converged.", "In r²SCAN+rVV10 the least direct gap is only 0.23 eV, under our limit of 0.7 eV, below which a response of third order depends strongly on the gap, and may not be converged. So the lines' areas, the permittivity and any longitudinal frequency are unsettled, and nothing that rests on them counts as a value.", "Its lines under 50 cm⁻¹ aren't counted among the strongest, in the shares or in the efficiencies. They lie close to the laser's own line, and their areas go nearly as the inverse square of an unsure frequency. As calculated, and in percent of the strongest line above 50 cm⁻¹, those areas are 14 at 32, 5 at 36 and 1 at 41 cm⁻¹.", "By the unsettled areas, the line of largest area above 50 cm⁻¹, at 175 cm⁻¹ and of symmetry A, has an efficiency of 79212 × 10⁻⁹ per cm and steradian, and 52% of the area of all the transverse lines above 50 cm⁻¹. Together, they have 152940 × 10⁻⁹ per cm and steradian.", "In the vibration at 175 cm⁻¹, with the largest move of an atom taken as 0.1 Å, the first-order changes of length include +0.04 to +0.07 Å for Ag–S (2.55 to 2.65 Å long, and changing most at 2.65), −0.10 to −0.08 Å for Ge–Te (2.59 to 2.61 Å long), −0.04 to +0.03 Å for Ag–Te (2.73 to 3.03 Å long, and changing most at 2.82), +0.03 Å for Ba–S (3.20 Å long) and −0.01 to +0.04 Å for Ba–Te (3.54 to 3.64 Å long, and changing most at 3.64).", "For the three strongest lines above 50 cm⁻¹ by the unsettled areas, the sites with at least 15% of the kinetic energy are: Ge (33%), Te2 (17%), Te3 (15%) and Te1 (15%) in the A line at 175 cm⁻¹; S (73%) and Ge (27%) in the A line at 366 cm⁻¹; Ag2 (37%) and Ag1 (33%) in the A line at 55 cm⁻¹. An element's sites are numbered in the structure's order.", "With a least direct gap of only 0.23 eV in r²SCAN+rVV10, the Raman strengths are rough, and in our test a gap of 1.2 eV gave ZnO the wrong strongest line. They grow fast as a gap narrows, so any error in the gap shows in them, and a laser of 2.33 eV that is near the real gap, or above it, gives other strengths, by resonance.", "Polar modes are given at their transverse frequencies, with only the Raman area that is scattered within about 15 cm⁻¹ of those. Their longitudinal and oblique waves scatter at other frequencies, up to 380 cm⁻¹, and are left out of the lines, the total and the shares.", "The remaining notes are on the crystal's structure and ground state.", "The crystal's relaxation moved far from the starting structure."]}, "run_times": {"this_property": ["r²SCAN+rVV10 finite-difference Γ-point phonons with their ground state, 2 runs (8 atoms): 9.3 min (180 k-points) and 27 min (648 k-points) on 16 vCPUs (Intel Xeon).", "r²SCAN DFPT permittivity and Born charges with their ground state (8 atoms, 180 k-points, further k-points of its own for the field's response): 3.3 min on 16 vCPUs (AMD EPYC).", "r²SCAN DFPT Raman tensors and χ⁽²⁾ with their ground state (8 atoms, 4×4×4 k-mesh, 7×7×7 k-mesh for the density and further k-points of its own for the field's response): 18 min on 16 vCPUs (Intel Xeon).", "Together these used 15 vCPU-hours."]}}